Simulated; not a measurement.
{"formula": "TlIn3F10", "space_group": "Pmma", "property": "lattice thermal conductivity", "of": {"temperature_K": 300}, "method": {"name": "harmonic phonons by finite displacements in r²SCAN", "program": "Our DFT code for the forces and phonopy 4.13 for the interpolation, with our own scripts for the force constants and sums", "known_error": "In our tests of r²SCAN, 11 of 136 crystals with a measured structure had an imaginary mode, and in 7 crystals whose lowest mode was at 20i to 73i cm⁻¹, VASP's lay within 9 cm⁻¹ of it."}, "notes": ["Wavevectors q are in the reciprocal axes of the conventional cell.", "The vibrations are calculated without spin–orbit coupling, which can shift them with such heavy atoms.", "The remaining notes are on the crystal's structure and ground state.", "Without spin–orbit coupling, the gap in r²SCAN of a halide of Tl or Pb is typically about 10% too narrow."], "caution": "Some of these results are doubtful; see the notes after them.", "structure": {"cell": {"a": 7.984, "b": 7.806, "c": 6.648}, "sites": [["Tl", "2e", 0.25, 0, 0.0098], ["In", "2b", 0, 0.5, 0], ["In", "4h", 0, 0.2302, 0.5], ["F", "2d", 0, 0.5, 0.5], ["F", "2f", 0.25, 0.5, 0.9034], ["F", "4i", 0.0425, 0, 0.3242], ["F", "4k", 0.25, 0.2181, 0.5869], ["F", "8l", 0.0608, 0.3017, 0.1948]], "relaxed_in": "r²SCAN", "starting_structure": "a calculated one from the Materials Cloud three-dimensional crystals database, as copied in the data set Massive Atomic Diversity"}, "values": {"conductivity_W_per_m_K": null}, "ground_state": {"method": "r²SCAN", "program": "our DFT code", "energy_above_hull_meV_per_atom": 0, "magnetic_order": "none"}, "notes_on_the_results": {"notes": ["No conductivity was calculated, since the Boltzmann equation needs every phonon to be real.", "There are imaginary modes at 2 of the 8 wavevectors that were calculated. The lowest calculated mode is 22i cm⁻¹ at q = (0, 1/2, 0). It has 58% of its kinetic energy on F and 42% on In. F moves furthest. So the crystal would probably distort at 0 K, unless zero-point motion prevents it. Heat can make such a structure stable, which harmonic phonons can't show."]}, "run_times": {"this_property": ["Our DFT code, r²SCAN single point (28 atoms, 32 k-points): 26 s on 4 vCPUs (AMD EPYC).", "Our DFT code, r²SCAN single point, 118 runs: from 8 s (28 atoms, 32 k-points) to 31 s (56 atoms, 16 k-points) on 16 vCPUs (AMD EPYC), summing to 33 min.", "Our DFT code, r²SCAN DFPT permittivity and Born charges with their ground state (28 atoms, 24 k-points, further k-points of its own for the field's response): 31 s on 16 vCPUs (AMD EPYC).", "phonopy, phonon spectrum and thermal properties from given force constants (28 atoms): 12 s on 4 vCPUs (Intel Xeon).", "phonopy, phonon density of states from given force constants (28 atoms): 2 s on 4 vCPUs (Intel Xeon).", "Together these used 9.0 vCPU-hours."]}}